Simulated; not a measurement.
{"formula": "IrGa3", "space_group": "P4_2/mnm", "property": "lattice thermal conductivity", "of": {"temperature_K": 300}, "method": {"name": "harmonic phonons by finite displacements in r²SCAN", "program": "Our DFT code for the forces and phonopy 4.13 for the interpolation, with our own scripts for the force constants and sums", "known_error": "In our tests of r²SCAN, 11 of 136 crystals with a measured structure had an imaginary mode, and in 7 crystals whose lowest mode was at 20i to 73i cm⁻¹, VASP's lay within 9 cm⁻¹ of it."}, "notes": ["The values leave out spin–orbit coupling.", "The remaining notes are on the crystal's structure and ground state.", "In an intermetallic compound, boride, carbide or silicide of a transition metal, the gap in r²SCAN can be too wide as well as too narrow.", "With spin–orbit coupling a gap in r²SCAN is usually too narrow, so it needn't be nearer the real one than the gap without."], "caution": "Some of these results are doubtful; see the notes after them.", "values": {"conductivity_W_per_m_K": null}, "structure": {"cell": {"a": 6.519, "c": 6.61}, "sites": [["Ir", "4f", 0.1603, 0.1603, 0], ["Ga", "4c", 0, 0.5, 0], ["Ga", "8j", 0.3623, 0.3623, 0.2414]], "relaxed_in": "r²SCAN", "starting_structure": "a calculated one from the Materials Project"}, "ground_state": {"method": "r²SCAN", "program": "our DFT code", "energy_above_hull_meV_per_atom": 31, "magnetic_order": "none"}, "notes_on_the_results": {"notes": ["No conductivity was calculated, since the Boltzmann equation needs every phonon to be real.", "With so small a gap the electrons are smeared by 0.15 eV, as a metal's are, which can put some of them across it.", "There are imaginary modes at 4 of the 6 wavevectors that were calculated. The lowest calculated mode is 36i cm⁻¹ at M. It has 100% of its kinetic energy on Ga. Ga moves furthest. So the crystal would distort at 0 K, unless zero-point motion prevents it. Heat can make such a structure stable, which harmonic phonons can't show.", "The remaining notes are on the crystal's structure and ground state.", "Another structure of this formula, one built by analogy with a form of IrIn₃, in space group Pnma, lies 23 meV per atom below the crystal."]}, "run_times": {"this_property": ["Our DFT code, r²SCAN single point (16 atoms, 128 k-points): 24 s on 4 vCPUs (AMD EPYC).", "Our DFT code, r²SCAN single point, 73 runs: from 13 s (16 atoms, 384 k-points) to 3.8 min (32 atoms, 192 k-points) on 16 vCPUs (AMD EPYC), summing to 2.0 h.", "phonopy, phonon spectrum and thermal properties from given force constants (16 atoms): 2 s on 4 vCPUs (Intel Xeon).", "phonopy, phonon density of states from given force constants (16 atoms): 2 s on 4 vCPUs (Intel Xeon).", "Together these used 32 vCPU-hours."]}}